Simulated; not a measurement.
{"formula": "Al2IrO6", "space_group": "P4_2/mnm", "property": "shifts of the vibrations at Γ with pressure", "method": {"name": "harmonic modes at Γ, from force constants by displacements in r²SCAN, in cells with 2% less and more volume, with the shape and atoms relaxed, in the same magnetic order", "program": "The DFT code, with our own scripts for the modes and their slopes", "known_error": "In our only test on a metal, Sb, the slope was nearly twice the measured one, while in 14 insulators without moments, half of 62 measured slopes, all under 10 cm⁻¹ per GPa, were met within 0.4."}, "notes": ["A Grüneisen parameter is −d ln ν/d ln V, and a slope is that times the frequency over the bulk modulus, both at zero pressure and 0 K.", "In our tests, two codes' Grüneisen parameters differed by up to 0.15 for lines above 170 cm⁻¹, and mostly by up to 0.4 for those from 90 to 150, and none under 90 was compared. For a line near 90 cm⁻¹ that pressure softens fast, they were −5.9 and −4.4.", "In our tests on 20 non-magnetic metals in r²SCAN, 1.5 times the k-points along each axis changed the highest line's Grüneisen parameter by 3% or less in 18, and by 10 and 14% in the other two.", "The magnetic order lowers the symmetry, and so splits some lines. Their means are given.", "The k-points can move a metal's low modes far: in our tests a denser mesh raised one by half in one metal, and made a large imaginary one real in another.", "The values leave out spin–orbit coupling.", "The remaining notes are on the crystal's structure and ground state.", "Without a U, r²SCAN can turn an insulating oxide or halide with moments into a metal.", "The magnetic orders were compared without spin–orbit coupling, which is strong on Ir, and can change which is lowest.", "r²SCAN can give a metal moments that are too large, or that the real one lacks, and can choose the wrong order."], "caution": "Some of these results are doubtful; see the notes after them.", "values": {"highest_mode_slope_cm-1_per_GPa": 5.0, "highest_mode_gruneisen_parameter": 1.49, "least_gruneisen_parameter_of_modes_from_50_cm-1": -3.5, "modes": [{"frequency_cm-1": 138, "symmetry": "Eu", "allowed_in": "infrared", "gruneisen_parameter": 0.8, "slope_cm-1_per_GPa": 0.4, "kinetic_energy_and_motion": "Ir 83%"}, {"frequency_cm-1": 165, "symmetry": "B1g", "allowed_in": "Raman", "gruneisen_parameter": -3.5, "slope_cm-1_per_GPa": -2.4, "kinetic_energy_and_motion": "O 100%"}, {"frequency_cm-1": 191, "symmetry": "B1u", "allowed_in": "neither Raman nor infrared", "gruneisen_parameter": 0.87, "slope_cm-1_per_GPa": 0.7, "kinetic_energy_and_motion": "Ir 84%"}, {"frequency_cm-1": 225, "symmetry": "Eg", "allowed_in": "Raman", "gruneisen_parameter": 0.96, "slope_cm-1_per_GPa": 0.9, "kinetic_energy_and_motion": "Al 65%, O 35%"}, {"frequency_cm-1": 284, "symmetry": "A2g", "allowed_in": "neither Raman nor infrared", "gruneisen_parameter": -0.2, "slope_cm-1_per_GPa": -0.2, "kinetic_energy_and_motion": "O 100%"}, {"frequency_cm-1": 309, "symmetry": "A1u", "allowed_in": "neither Raman nor infrared", "gruneisen_parameter": -0.39, "slope_cm-1_per_GPa": -0.5, "kinetic_energy_and_motion": "O 100%"}, {"frequency_cm-1": 312, "symmetry": "Eu", "allowed_in": "infrared", "gruneisen_parameter": 0.64, "slope_cm-1_per_GPa": 0.8, "kinetic_energy_and_motion": "Al 46%, Ir 28%, O 26%"}, {"frequency_cm-1": 354, "symmetry": "B1u", "allowed_in": "neither Raman nor infrared", "gruneisen_parameter": 1.06, "slope_cm-1_per_GPa": 1.5, "kinetic_energy_and_motion": "Al 74%, O 24%"}, {"frequency_cm-1": 360, "symmetry": "Eu", "allowed_in": "infrared", "gruneisen_parameter": 0.76, "slope_cm-1_per_GPa": 1.1, "kinetic_energy_and_motion": "O 75%"}, {"frequency_cm-1": 363, "symmetry": "Eg", "allowed_in": "Raman", "gruneisen_parameter": 0.39, "slope_cm-1_per_GPa": 0.6, "kinetic_energy_and_motion": "O 64%, Al 36%"}, {"frequency_cm-1": 393, "symmetry": "A2u", "allowed_in": "infrared", "gruneisen_parameter": 0.73, "slope_cm-1_per_GPa": 1.2, "kinetic_energy_and_motion": "Al 53%, Ir 34%"}, {"frequency_cm-1": 398, "symmetry": "Eg", "allowed_in": "Raman", "gruneisen_parameter": 1.63, "slope_cm-1_per_GPa": 2.7, "kinetic_energy_and_motion": "Al 68%, O 32%"}, {"frequency_cm-1": 404, "symmetry": "Eu", "allowed_in": "infrared", "gruneisen_parameter": 0.54, "slope_cm-1_per_GPa": 0.9, "kinetic_energy_and_motion": "O 70%, Al 24%"}, {"frequency_cm-1": 405, "symmetry": "B2g", "allowed_in": "Raman", "gruneisen_parameter": 1.34, "slope_cm-1_per_GPa": 2.2, "kinetic_energy_and_motion": "Al 65%, O 35%"}, {"frequency_cm-1": 427, "symmetry": "B1g", "allowed_in": "Raman", "gruneisen_parameter": 0.28, "slope_cm-1_per_GPa": 0.5, "kinetic_energy_and_motion": "O 100%"}, {"frequency_cm-1": 434, "symmetry": "A1g", "allowed_in": "Raman", "gruneisen_parameter": 1.47, "slope_cm-1_per_GPa": 2.6, "kinetic_energy_and_motion": "Al 86%; stretches Al–O"}, {"frequency_cm-1": 434, "symmetry": "Eu", "allowed_in": "infrared", "gruneisen_parameter": 1.92, "slope_cm-1_per_GPa": 3.4, "kinetic_energy_and_motion": "Al 75%, O 20%; stretches Al–O"}, {"frequency_cm-1": 454, "symmetry": "B2u", "allowed_in": "neither Raman nor infrared", "gruneisen_parameter": 0.64, "slope_cm-1_per_GPa": 1.2, "kinetic_energy_and_motion": "O 100%"}, {"frequency_cm-1": 484, "symmetry": "A2g", "allowed_in": "neither Raman nor infrared", "gruneisen_parameter": 0.59, "slope_cm-1_per_GPa": 1.2, "kinetic_energy_and_motion": "O 100%"}, {"frequency_cm-1": 490, "symmetry": "Eg", "allowed_in": "Raman", "gruneisen_parameter": 1.53, "slope_cm-1_per_GPa": 3.1, "kinetic_energy_and_motion": "O 93%; stretches Al–O"}, {"frequency_cm-1": 521, "symmetry": "A2u", "allowed_in": "infrared", "gruneisen_parameter": 1.71, "slope_cm-1_per_GPa": 3.7, "kinetic_energy_and_motion": "O 65%, Al 27%; stretches Al–O"}, {"frequency_cm-1": 553, "symmetry": "Eg", "allowed_in": "Raman", "gruneisen_parameter": 1.56, "slope_cm-1_per_GPa": 3.5, "kinetic_energy_and_motion": "O 90%; stretches Al–O"}, {"frequency_cm-1": 567, "symmetry": "Eu", "allowed_in": "infrared", "gruneisen_parameter": 1.43, "slope_cm-1_per_GPa": 3.3, "kinetic_energy_and_motion": "O 87%; stretches Al–O and Ir–O"}, {"frequency_cm-1": 569, "symmetry": "B1u", "allowed_in": "neither Raman nor infrared", "gruneisen_parameter": 1.52, "slope_cm-1_per_GPa": 3.6, "kinetic_energy_and_motion": "O 85%; stretches Al–O"}, {"frequency_cm-1": 586, "symmetry": "B2g", "allowed_in": "Raman", "gruneisen_parameter": 1.04, "slope_cm-1_per_GPa": 2.5, "kinetic_energy_and_motion": "O 67%, Al 33%; stretches Al–O"}, {"frequency_cm-1": 593, "symmetry": "A2u", "allowed_in": "infrared", "gruneisen_parameter": 1.27, "slope_cm-1_per_GPa": 3.1, "kinetic_energy_and_motion": "O 97%; stretches Al–O"}, {"frequency_cm-1": 597, "symmetry": "A1g", "allowed_in": "Raman", "gruneisen_parameter": 1.6, "slope_cm-1_per_GPa": 3.9, "kinetic_energy_and_motion": "O 88%; stretches Al–O"}, {"frequency_cm-1": 615, "symmetry": "Eu", "allowed_in": "infrared", "gruneisen_parameter": 2.04, "slope_cm-1_per_GPa": 5.2, "kinetic_energy_and_motion": "O 94%; stretches Ir–O"}, {"frequency_cm-1": 629, "symmetry": "Eg", "allowed_in": "Raman", "gruneisen_parameter": 2.2, "slope_cm-1_per_GPa": 5.7, "kinetic_energy_and_motion": "O 85%, Al 15%; stretches Al–O"}, {"frequency_cm-1": 656, "symmetry": "B1u", "allowed_in": "neither Raman nor infrared", "gruneisen_parameter": 1.4, "slope_cm-1_per_GPa": 3.8, "kinetic_energy_and_motion": "O 92%; stretches Al–O"}, {"frequency_cm-1": 696, "symmetry": "B2g", "allowed_in": "Raman", "gruneisen_parameter": 1.77, "slope_cm-1_per_GPa": 5.1, "kinetic_energy_and_motion": "O 100%; stretches Al–O and Ir–O"}, {"frequency_cm-1": 699, "symmetry": "A1g", "allowed_in": "Raman", "gruneisen_parameter": 1.44, "slope_cm-1_per_GPa": 4.1, "kinetic_energy_and_motion": "O 99%; stretches Ir–O"}, {"frequency_cm-1": 701, "symmetry": "Eu", "allowed_in": "infrared", "gruneisen_parameter": 1.79, "slope_cm-1_per_GPa": 5.2, "kinetic_energy_and_motion": "O 88%; stretches Al–O"}, {"frequency_cm-1": 734, "symmetry": "B1u", "allowed_in": "neither Raman nor infrared", "gruneisen_parameter": 1.26, "slope_cm-1_per_GPa": 3.8, "kinetic_energy_and_motion": "O 87%; stretches Ir–O"}, {"frequency_cm-1": 746, "symmetry": "A2u", "allowed_in": "infrared", "gruneisen_parameter": 1.52, "slope_cm-1_per_GPa": 4.7, "kinetic_energy_and_motion": "O 97%; stretches Al–O"}, {"frequency_cm-1": 810, "symmetry": "A1g", "allowed_in": "Raman", "gruneisen_parameter": 1.58, "slope_cm-1_per_GPa": 5.2, "kinetic_energy_and_motion": "O 100%; stretches Ir–O and Al–O"}, {"frequency_cm-1": 821, "symmetry": "B2g", "allowed_in": "Raman", "gruneisen_parameter": 1.49, "slope_cm-1_per_GPa": 5.0, "kinetic_energy_and_motion": "O 98%; stretches Ir–O and Al–O"}], "bulk_modulus_GPa": 244, "percent_change_of_axes_for_1_percent_of_volume": {"a": 0.36, "c": 0.28}}, "structure": {"cell": {"a": 4.398, "c": 8.813}, "sites": [["Al", "4e", 0, 0, 0.332], ["Ir", "2a", 0, 0, 0], ["O", "4f", 0.3031, 0.3031, 0], ["O", "8j", 0.301, 0.301, 0.3299]], "relaxed_in": "r²SCAN", "starting_structure": "a calculated one from the Alexandria database"}, "ground_state": {"method": "r²SCAN", "program": "dft", "energy_above_hull_meV_per_atom": 42, "magnetic_order": "antiferromagnetic"}, "notes_on_the_results": {"notes": ["If it's really a metal, free electrons largely hide the infrared lines.", "A separate calculation of its harmonic spectrum, by frozen waves, found no imaginary mode at its own wavevectors."]}, "run_times": {"this_property": ["r²SCAN relaxation in a fixed cell, 6 runs (36 atoms, 280 k-points, spin-polarised): from 27 s (1 step) to 70 s (4 steps) on 16 vCPUs (AMD EPYC), summing to 4.8 min.", "r²SCAN finite-difference Γ-point phonons with their ground state, 3 runs (36 atoms, 280 k-points, spin-polarised): 64 to 72 min each on 16 vCPUs (AMD EPYC), summing to 3.5 h.", "Together these used 57 vCPU-hours."]}}